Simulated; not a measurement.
{"formula": "Sn5Sb4Se", "space_group": "I4/mmm", "property": "Mössbauer parameters", "of": {"nucleus": "119Sn"}, "method": {"name": "r²SCAN+rVV10", "program": "dft", "known_error": "In our tests its isomer shifts missed 27 measured ones by 0.12 mm/s on average, and its splittings were typically a quarter off, and too large for tin(II)."}, "notes": ["The parameters are for atoms at rest. Velocities are for the γ ray of 23.87 keV. The splitting has the sign of eQVzz, for the excited level's tabulated quadrupole moment Q of −132 mb (Stone, IAEA, INDC(NDS)-0833, 2021). A site's number counts its element's sites in the structure's order.", "The isomer shift is against CaSnO₃ or SnO₂, from the density at the nucleus by a straight line that is fitted to the measured shifts of 27 sites. How well it ranks similar crystals hasn't been tested.", "Spin–orbit coupling is left out, which can move the gradients at and beside Sn and Sb. In our tests it moved some heavy elements' by next to nothing, and Bi's in Bi₂Se₃ by over half."], "values": {"sites": {"Sn1": {"isomer_shift_mm_per_s": 3.19, "quadrupole_splitting_mm_per_s": 1.92, "Vzz_1e21_V_per_m2": -23.2, "asymmetry": 0, "Vzz_axis": "along c (towards a neighbouring Sb)"}, "Sn2": {"isomer_shift_mm_per_s": 2.53, "quadrupole_splitting_mm_per_s": -0.16, "Vzz_1e21_V_per_m2": 1.95, "asymmetry": 0, "Vzz_axis": "along c (towards a neighbouring Sb)"}, "Sn3": {"isomer_shift_mm_per_s": 2.64, "quadrupole_splitting_mm_per_s": -0.71, "Vzz_1e21_V_per_m2": 8.51, "asymmetry": 0, "Vzz_axis": "along c (along its bonds to Sb and Se)"}}, "mean_isomer_shift_mm_per_s": 2.7}, "structure": {"cell": {"a": 4.294, "c": 30.409}, "sites": [["Sn", "2a", 0, 0, 0], ["Sn", "4e", 0, 0, 0.2007], ["Sn", "4e", 0, 0, 0.4012], ["Sb", "4e", 0, 0, 0.0994], ["Sb", "4e", 0, 0, 0.3007], ["Se", "2b", 0, 0, 0.5]], "relaxed_in": "r²SCAN+rVV10", "starting_structure": "a calculated one from the Alexandria database"}, "ground_state": {"method": "r²SCAN+rVV10", "program": "dft", "energy_above_hull_meV_per_atom": 25, "magnetic_order": "none"}, "notes_on_the_results": {"notes": ["By Löwdin's projections, Sn1's valence shell holds 1.76 s and 1.95 p electrons, of which the p orbital along the axis of Vzz holds 0.80 electrons, and the two across it 0.57 each on average; Sn2's valence shell holds 1.60 s and 2.34 p electrons, of which the p orbital along the axis of Vzz holds 0.77 electrons, and the two across it 0.79 each on average; Sn3's valence shell holds 1.63 s and 2.26 p electrons, of which the p orbital along the axis of Vzz holds 0.69 electrons, and the two across it 0.78 each on average. These counts move charge from anions to cations, so they compare only between sites with like neighbours, and to about 0.03 electron. In our tests such counts followed large changes of a gradient, but not always those of about 10%. In a few test crystals an s electron was worth about +3.6 mm/s of shift, and a p electron −0.4."]}, "run_times": {"this_property": ["r²SCAN+rVV10 single point with electric field gradients, 2 runs (10 atoms): 14 s (675 k-points) and 20 s (1,600 k-points) on 16 vCPUs (AMD EPYC).", "r²SCAN+rVV10 single point (10 atoms, 324 k-points): 35 s on 4 vCPUs (AMD EPYC).", "Together these used 11 vCPU-minutes."]}}